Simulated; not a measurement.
{"material": "amorphous Si₄₆C₃₀H₂₄ at 1.806 g/cm³", "family": "covalent amorphous films", "design": {"base": "Si", "second": "C", "second_percent": 30, "third": "H", "third_percent": 24, "fourth": null, "fourth_percent": 0, "packing": 77}, "nominal_atomic_percent": {"C": 30.0, "H": 24.0, "Si": 46.0}, "method": "One cell of this glass, which learned potentials quenched from the melt and DFT then relaxed. One cell's values scatter about the glass's. Springs hindered gas molecules from forming while it was hot, and where there is Si they also hinder any O from bonding to C or H. The density is an input. So fast a quench leaves far more dangling bonds than a real film has, and the composition may really crystallise or unmix. VASP then calculated the cells in r²SCAN+rVV10 at one k-point, without spin. A cell counts as relaxed if no force is over 0.15 eV/Å. A learned potential proposes how the ions follow a strain or a field, and directions in which it slides are pinned. That can leave one cell's modulus a fifth too high. The moduli are Voigt's averages, an upper bound. Neighbours are counted within 0.4 Å of the sum of their covalent radii but not across four-membered rings, and their means are over the atoms other than hydrogen. The mean bond length averages each kind of bond's median, and leaves out bonds to hydrogen. The formation energy is from the elements' crystals and molecules, whose runs had their own cutoff and k-meshes, with no correction. The electrons' responses are plain r²SCAN's. The spectrum is of independent electrons on a finer mesh, with the empty bands raised by HSE06's shift. The index is at 633 nm, from ε∞ in a finite field, with that spectrum's dispersion. A defect's absorption can pull a cell's index below √ε∞.", "check_against_measurements": {"summary": "Against measurements on deposited films, at their measured densities, this method's mean error, and its root-mean-square error in a change, were: Young's modulus 15% high and 31% (9 cases, and 4 with no value); index 31% high and 76% (10 cases, and 7 with no value); dielectric constant κ 4% low and 23% (13 cases, and 1 with no value). Over amorphous materials of all sorts, they were 1% high and 2% for 50 bond lengths, and 1% high and 13% for 53 coordination numbers. The index did no better than predicting no change. No formation energy or thermal conductivity was compared.", "properties": {"Young's modulus": {"bar": "missed, with an error in a change of 31%, against a bar of 22% and 143% for predicting no change", "least_change_taken_as_resolved": "37%"}, "dielectric constant κ": {"bar": "missed, with an error in a change of 23%, against a bar of 15% and 40% for predicting no change", "least_change_taken_as_resolved": "27%"}, "mean bond length": {"bar": "missed, with an error in a change of 2.7% among films, against a bar of 2% and 22% for predicting no change", "least_change_taken_as_resolved": "4%"}, "mean coordination number": {"bar": "missed, with an error in a change of 13% (15% among films), against a bar of 10% and 69% for predicting no change", "least_change_taken_as_resolved": "17%"}}, "failed": {"refractive index": "an error in a change of 76%, against a bar of 3.5% and 18% for predicting no change"}}, "caution": "Some of these results are doubtful; see the notes after them.", "atoms_in_the_cell": {"C": 35, "H": 28, "Si": 54}, "density_g_per_cm3": 1.806, "youngs_modulus_gpa": 74.563, "mean_coordination": 3.888, "mean_bond_length_angstrom": 1.977, "formation_energy_ev_per_atom": 0.184, "pressure_gpa": -3.107, "bulk_modulus_gpa": 36.735, "shear_modulus_gpa": 32.092, "electronic_dielectric_constant": 6.033, "hse06_gap_between_levels_at_gamma_ev": 0.814, "failures": [], "structure_from_the_learned_potential": {"cubic_cell_side_angstrom": 12.18, "positions_angstrom": {"C": [[5.139, 1.299, 5.735], [1.63, 0.02, 1.734], [7.656, 2.644, 5.198], [7.559, 4.592, 2.835], [5.823, 2.143, 2.89], [0.352, 1.106, 10.97], [7.848, 5.464, 5.848], [9.863, 0.81, 5.694], [2.816, 3.143, 6.562], [1.321, 3.025, 1.254], [4.294, 4.479, 1.755], [3.02, 2.232, 3.657], [2.245, 9.307, 4.538], [8.911, 1.651, 2.731], [11.719, 4.119, 10.99], [12.03, 11.288, 4.338], [10.468, 1.616, 9.136], [10.192, 3.812, 4.356], [5.128, 4.307, 4.792], [0.041, 1.77, 3.965], [3.996, 1.571, 0.786], [5.595, 3.935, 7.423], [6.772, 3.264, 0.227], [11.276, 0.745, 1.386], [10.38, 3.832, 1.248], [9.208, 1.424, 11.731], [2.341, 0.136, 5.884], [1.105, 3.459, 8.76], [5.329, 9.548, 1.248], [6.78, 0.188, 0.854], [0.263, 1.376, 6.939], [7.249, 11.992, 4.084], [9.648, 3.361, 7.329], [5.886, 6.534, 0.831], [4.187, 11.644, 3.453]], "H": [[7.871, 5.085, 8.523], [9.972, 6.093, 2.771], [4.173, 10.363, 5.951], [0.35, 9.349, 2.526], [6.797, 6.108, 10.454], [0.04, 6.052, 8.948], [10.742, 10.542, 6.607], [9.447, 10.442, 4.606], [3.126, 3.761, 11.462], [5.236, 7.924, 10.716], [6.242, 6.772, 4.031], [8.123, 11.127, 10.971], [2.194, 8.778, 5.496], [8.983, 7.667, 4.607], [10.483, 11.344, 10.664], [7.628, 8.533, 0.037], [4.45, 5.645, 10.787], [0.346, 5.591, 1.014], [1.856, 5.615, 10.461], [3.576, 5.872, 6.677], [8.638, 7.885, 6.987], [8.947, 11.096, 2.049], [10.387, 6.479, 6.137], [11.021, 12.035, 0.796], [6.258, 6.633, 7.837], [7.609, 9.457, 5.365], [7.444, 8.208, 2.402], [11.782, 8.57, 4.659]], "Si": [[6.607, 10.46, 4.922], [0.937, 3.17, 6.863], [6.675, 5.392, 4.345], [10.618, 0.641, 10.675], [9.957, 4.681, 11.627], [5.983, 2.939, 5.849], [2.838, 2.577, 8.4], [9.901, 1.977, 1.217], [1.354, 2.928, 3.14], [8.9, 3.89, 5.734], [3.186, 3.297, 0.684], [3.236, 0.733, 2.382], [8.799, 2.472, 8.92], [4.092, 4.519, 6.356], [5.162, 2.986, 8.995], [7.995, 0.834, 5.536], [12.044, 2.588, 9.909], [2.189, 10.91, 0.404], [12.141, 4.197, 0.657], [3.77, 0.244, 11.597], [0.689, 5.003, 9.777], [0.486, 9.563, 3.991], [6.739, 1.186, 9.14], [6.678, 8.202, 1.132], [5.486, 11.14, 0.367], [6.823, 5.327, 7.408], [8.996, 6.944, 5.899], [9.616, 4.728, 8.641], [7.499, 2.772, 3.333], [5.566, 6.541, 11.159], [4.476, 3.423, 3.297], [3.322, 1.682, 5.495], [5.567, 0.654, 4.009], [1.638, 12.006, 10.387], [10.639, 1.689, 7.272], [10.252, 1.916, 4.134], [12.067, 3.8, 4.71], [8.01, 0.016, 2.396], [5.049, 9.963, 3.128], [4.166, 6.434, 1.669], [8.262, 3.101, 11.387], [6.22, 0.07, 6.849], [0.714, 1.318, 0.626], [0.633, 0.544, 5.328], [9.543, 4.673, 2.723], [3.202, 10.911, 4.993], [3.456, 8.889, 1.031], [10.456, 11.236, 5.324], [5.866, 1.846, 1.047], [7.725, 0.327, 11.383], [0.08, 0.197, 2.832], [6.325, 4.723, 1.294], [3.422, 8.348, 3.315], [1.78, 0.496, 7.793]]}}, "structure_relaxed_by_dft": {"cubic_cell_side_angstrom": 12.18, "positions_angstrom": {"C": [[5.143, 1.298, 5.726], [1.646, 12.168, 1.702], [7.647, 2.649, 5.189], [7.57, 4.586, 2.829], [5.825, 2.136, 2.868], [0.375, 1.1, 10.944], [7.842, 5.468, 5.839], [9.849, 0.803, 5.682], [2.805, 3.144, 6.529], [1.326, 3.015, 1.228], [4.294, 4.479, 1.711], [3.019, 2.213, 3.628], [2.22, 9.309, 4.564], [8.921, 1.637, 2.727], [11.708, 4.133, 10.958], [12.022, 11.274, 4.33], [10.439, 1.541, 9.117], [10.183, 3.801, 4.382], [5.125, 4.309, 4.755], [0.033, 1.746, 3.939], [4.02, 1.548, 0.761], [5.576, 3.954, 7.392], [6.845, 3.246, 0.23], [11.278, 0.722, 1.365], [10.399, 3.801, 1.278], [9.218, 1.43, 11.702], [2.339, 0.131, 5.887], [1.071, 3.462, 8.721], [5.331, 9.508, 1.269], [6.8, 0.172, 0.863], [0.24, 1.374, 6.91], [7.251, 12.001, 4.086], [9.604, 3.313, 7.358], [5.927, 6.533, 0.856], [4.203, 11.633, 3.454]], "H": [[7.86, 5.122, 8.516], [10.019, 6.081, 2.8], [4.195, 10.346, 5.911], [0.242, 9.23, 2.614], [6.677, 6.136, 10.426], [0.094, 6.113, 8.955], [10.778, 10.565, 6.629], [9.435, 10.406, 4.645], [3.128, 3.696, 11.399], [5.208, 8.014, 10.822], [6.242, 6.768, 3.991], [8.124, 11.14, 10.929], [2.226, 8.801, 5.541], [8.973, 7.686, 4.592], [10.516, 11.306, 10.781], [7.62, 8.552, 12.155], [4.293, 5.791, 10.867], [0.338, 5.59, 0.99], [1.902, 5.587, 10.44], [3.525, 5.873, 6.647], [8.685, 7.864, 6.995], [8.961, 11.07, 2.062], [10.397, 6.452, 6.084], [11.045, 12.0, 0.774], [6.229, 6.672, 7.782], [7.641, 9.487, 5.418], [7.546, 8.253, 2.363], [11.756, 8.576, 4.826]], "Si": [[6.637, 10.487, 4.977], [0.946, 3.168, 6.842], [6.677, 5.385, 4.325], [10.635, 0.603, 10.671], [9.931, 4.869, 11.698], [5.971, 2.956, 5.847], [2.876, 2.594, 8.398], [9.907, 1.971, 1.205], [1.348, 2.904, 3.117], [8.879, 3.884, 5.755], [3.189, 3.274, 0.639], [3.256, 0.714, 2.36], [8.741, 2.389, 8.914], [4.083, 4.528, 6.325], [5.134, 3.239, 9.169], [7.986, 0.848, 5.532], [12.017, 2.599, 9.899], [2.189, 10.869, 0.36], [12.124, 4.195, 0.634], [3.803, 0.231, 11.559], [0.702, 5.021, 9.765], [0.441, 9.519, 4.063], [6.604, 1.248, 9.154], [6.736, 8.198, 1.116], [5.488, 11.129, 0.418], [6.794, 5.35, 7.397], [9.003, 6.942, 5.874], [9.604, 4.626, 8.729], [7.5, 2.771, 3.32], [5.491, 6.595, 11.19], [4.481, 3.419, 3.266], [3.329, 1.685, 5.482], [5.58, 0.66, 4.0], [1.66, 11.986, 10.345], [10.61, 1.67, 7.262], [10.231, 1.905, 4.129], [12.051, 3.767, 4.696], [8.028, 0.001, 2.402], [5.092, 9.934, 3.188], [4.199, 6.428, 1.67], [8.369, 3.169, 11.4], [6.22, 0.069, 6.865], [0.719, 1.303, 0.609], [0.629, 0.539, 5.31], [9.567, 4.667, 2.729], [3.201, 10.916, 4.979], [3.458, 8.847, 1.072], [10.447, 11.23, 5.335], [5.899, 1.851, 1.023], [7.711, 0.336, 11.343], [0.076, 0.158, 2.806], [6.374, 4.71, 1.271], [3.406, 8.372, 3.351], [1.769, 0.552, 7.764]]}}, "notes_on_the_results": {"known_limit": "A later test found that the cells of amorphous Si₄₆C₃₀H₂₄ at 1.806 g/cm³ (a packing of 77) have partly unmixed. On average, H is 52% of the atoms in a cell's richer half and 9% in the other, where a random mix would give about 31% and 17%. The means over the cells may therefore depend on their size, and needn't be a uniform film's. "}, "run_times": ["melt and quenches on learned NEPs in LAMMPS, and an anneal on PET-MAD-S 1.6, 6 runs (116 to 117 atoms): 3,105 to 3,529 s each on 4 vCPUs (Intel Xeon).", "r²SCAN+rVV10 relaxation in VASP, 5 runs (116 to 117 atoms): 528 to 1,181 s each on 16 vCPUs (AMD EPYC, Intel Xeon).", "r²SCAN response to a field in VASP, with no result, 2 runs: 77 to 131 s each on 16 vCPUs (AMD EPYC).", "r²SCAN+rVV10 elastic constants in VASP, 5 runs (116 to 117 atoms): 975 to 1,885 s each on 16 vCPUs (AMD EPYC, Intel Xeon).", "HSE06 levels in VASP, 4 runs (116 to 117 atoms): 80 to 166 s each on 16 vCPUs (AMD EPYC, Intel Xeon).", "r²SCAN optical spectrum in VASP, 4 runs (116 to 117 atoms): 387 to 829 s each on 16 vCPUs (AMD EPYC).", "r²SCAN response to a field in VASP, 2 runs (117 atoms): 907 to 1,704 s each on 16 vCPUs (AMD EPYC, Intel Xeon).", "r²SCAN response to a field in VASP (again, by damped steps, as the Born charges had missed their sum rule), 2 runs (117 atoms): 4,834 to 7,374 s each on 16 vCPUs (AMD EPYC, Intel Xeon).", "r²SCAN+rVV10 force constants in VASP, 2 runs (117 atoms): 550 to 868 s each on 16 vCPUs (AMD EPYC, Intel Xeon)."]}